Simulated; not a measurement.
{"material": "amorphous ZrO₂", "defect": "S in place of O", "method": "These results are calculated by density functional theory, in the hybrid HSE06 unless a key names another functional. The film is modelled by 6 periodic cells, with no surface, which were chosen from 12 for a low energy and a wide gap. First the learned potential PET-MAD-S 1.6 quenched them from the melt at about 70 K/ps, with springs to keep hot anions from pairing. r²SCAN then aged each by keeping whichever of over 100 local disturbances lowered it, and r²SCAN+rVV10 relaxed it to zero stress. Plain r²SCAN then relaxed its atoms once more. Each site is a random O atom of a cell. The film only relaxes about the defect, and isn't melted or annealed with it, so an impurity that was there during growth may be bonded otherwise. Our plane-wave PAW DFT code relaxed each charge at fixed volume and spin, first in r²SCAN (500 eV) from distorted starts and from the neighbouring charges' structures, and then in HSE06 (450 eV) from the best of those, at Γ. Spin–orbit coupling and zero-point motion are left out. Charged cells have Kumagai and Oba's correction, and vertical levels that of Gake et al., both in our own code, with the film's dielectric constants from perturbation theory in r²SCAN, at Γ in one to three of its cells.", "known_error": "In our tests, mostly on vacancies, H and main-group guests in oxides and nitrides, a site's thermodynamic level in HSE06 moved by 0.05 eV in VASP at the same structures (root mean square), by 0.2 in a cell four times as large, and by 0.2 with 60% more starts, which moved a mean of six sites by 0.1. Most hardly moved, and a few by 1 eV or more. Those starts moved HSE06's vertical levels by 0.4 eV, and formation energies in both HSE06 and r²SCAN by 0.2, apart from two sites in Si₃N₄. Where we compared them, HSE06's gaps of such cells lay from about 1.5 eV under measured ones (SiO₂ and AlN) to about 1 over (Nb₂O₅), so whether a level near an edge is in a real film's gap isn't settled.", "check_against_measurements": "In HSE06, eleven vertical levels in amorphous oxides were 0.9 eV from measured absorption, photoemission and detrapping energies (root mean square), which misses our bar of 0.6, though an absorption also has the attraction that these leave out. The error in a change was 1.2 eV, against 2.1 for predicting none. HSE06's thermodynamic levels in two silicate glasses failed against redox potentials in melts: under 80% of pairs were in order, and changes were worse than predicting none. A melt compensates each charge and these cells don't, and the errors follow the defect's charge, by about 1 eV for each unit.", "definitions": "A level is the Fermi level at which two relaxed charges are equal in energy, whatever barrier lies between them. A vertical level keeps the atoms of its first charge, and has no attraction between electron and hole. Each method's edges are its own highest filled and lowest empty levels of the same cell with nothing added. They can be tail states, and they and the film's own traps can lie on the miscoordinated atoms that a fast quench leaves. U is the level at which a charge gains an electron less that at which it loses one. It is given only at sites where every carrier is on or beside the defect, so its mean needn't be the difference of the mean levels. A carrier counts as spread if under about half of it lies in a sphere of 15 atoms' volume. So small a cell can't hold a shallow, hydrogen-like state. A state with no unpaired electron is spin-restricted. Each method has its own state of each charge, which is the lowest that it found, except that one with a spread carrier has to be 0.7 eV lower to count, and one with a carrier trapped elsewhere 0.5 eV. Charges that weren't tried can be lower, as the film itself can trap further carriers. A bond is any contact within 0.45 Å of the covalent radii's sum that no third atom bridges at over 80°. Formation energies have the Fermi level at the method's own valence edge, and exchange atoms with orthorhombic S₈ and O₂ molecules. They leave out what the glass itself gained, where undoing the defect shows a gain. An atom's spin or share is that in its Voronoi cell.", "charges_tried": ["+2", "+1", "0", "−1"], "site": "2 of 6", "place_angstrom": [7.83, 4.8, 4.19], "bonds_of_the_O_that_was_there_in_r2scan": "Zr at 2.07, Zr at 2.15, Zr at 2.15, Zr at 2.18 Å", "the_host_cells_atoms_by_number_of_bonds_in_r2scan": {"O": {"2": 3, "3": 43, "4": 26}, "Zr": {"5": 1, "6": 15, "7": 16, "8": 4}}, "structure_before_relaxing_made_from_the_r2scan_host": {"lattice_angstrom": [[10.861, 0.151, -0.11], [0.15, 10.76, 0.045], [-0.113, 0.045, 11.464]], "positions_angstrom": {"O1": [0.73, 4.31, 7.29], "O2": [6.19, 6.11, 2.67], "O3": [8.78, 1.59, 7.95], "O4": [4.35, 8.71, 2.46], "O5": [4.2, 3.57, 3.59], "O6": [9.13, 3.8, 9.23], "O7": [7.6, 9.47, 9.8], "O8": [1.07, 7.69, 3.89], "O9": [5.86, 8.81, 6.15], "O10": [7.68, 1.45, 10.52], "O11": [6.76, 4.52, 10.33], "O12": [4.13, 9.44, 11.27], "O13": [4.54, 1.29, 11.32], "O14": [1.92, 7.58, 10.97], "O15": [0.41, 2.26, 9.18], "O16": [2.06, 2.89, 0.31], "O17": [6.11, 3.83, 1.19], "O18": [1.89, 5.22, 5.14], "O19": [6.24, 3.5, 5.52], "O20": [0.19, 0.56, 0.43], "O21": [4.6, 7.07, 7.99], "O22": [7.41, 7.14, 4.8], "O23": [0.77, 10.2, 3.79], "O24": [3.66, 10.44, 4.67], "O25": [0.07, 10.2, 6.84], "O26": [3.08, 10.4, 7.68], "O27": [3.69, 4.33, 6.91], "O28": [3.76, 1.9, 5.94], "O29": [10.2, -0.07, 9.42], "O30": [2.92, 2.02, 8.66], "O31": [1.68, 2.32, 4.25], "O32": [6.6, 6.89, 9.81], "O33": [0.8, 1.76, 6.66], "O34": [5.22, 6.02, 5.3], "O35": [10.17, 5.62, 4.28], "O36": [10.24, 1.79, 2.98], "O37": [8.07, 9.63, 7.39], "O38": [2.84, 6.3, 2.16], "O39": [9.06, 10.29, 1.9], "O40": [8.75, 6.04, 10.92], "O41": [6.71, 9.46, 3.83], "O42": [2.85, 5.44, 9.22], "O43": [2.15, 10.86, 10.16], "O44": [7.63, 2.49, 3.04], "O45": [9.8, 7.99, 6.16], "O46": [0.65, 5.04, 10.47], "O47": [8.58, 4.92, 1.79], "O48": [0.96, 8.74, 9.03], "O49": [7.55, 6.92, 7.42], "O50": [1.6, 6.89, 7.17], "O51": [6.26, 4.65, 7.89], "O52": [5.37, 1.07, 2.92], "O53": [9.03, 4.99, 6.86], "O54": [10.57, 6.73, 1.85], "O55": [10.1, 6.87, 8.51], "O56": [10.09, 3.06, 0.39], "O57": [6.09, 0.96, 6.67], "O58": [9.24, 8.35, 3.64], "O59": [0.41, 4.04, 2.4], "O60": [6.71, 10.44, 1.16], "O61": [7.72, 7.58, 1.28], "O62": [10.16, 8.82, 0.2], "O63": [8.83, 10.87, 4.72], "O64": [4.8, 6.33, 11.43], "O65": [9.67, 2.81, 5.3], "O66": [4.3, 3.73, 10.22], "O67": [3.55, 7.81, 4.91], "O68": [1.77, 8.99, 1.58], "O69": [2.76, 0.76, 2.15], "O70": [5.67, 1.89, 8.96], "O71": [5.43, 10.08, 8.53], "Zr72": [6.92, 5.76, 0.53], "Zr73": [5.48, 7.71, 4.08], "Zr74": [2.1, 3.29, 6.04], "Zr75": [3.45, 6.35, 6.39], "Zr76": [9.7, 1.86, 10.3], "Zr77": [2.2, 3.52, 9.95], "Zr78": [5.98, 2.73, 10.94], "Zr79": [10.01, 8.99, 7.95], "Zr80": [4.66, 10.47, 6.44], "Zr81": [8.51, 6.56, 3.11], "Zr82": [-0.11, 6.03, 6.3], "Zr83": [7.44, 0.43, 2.96], "Zr84": [0.94, 1.93, 1.68], "Zr85": [8.24, 5.58, 8.99], "Zr86": [4.92, 5.52, 9.45], "Zr87": [8.14, 9.26, 0.3], "Zr88": [8.09, 9.03, 5.37], "Zr89": [9.41, 3.56, 3.41], "Zr90": [4.7, 10.61, 1.38], "Zr91": [6.38, 8.25, 8.31], "Zr92": [7.22, 0.53, 8.55], "Zr93": [1.25, 6.65, 9.27], "Zr94": [5.25, 2.88, 7.09], "Zr95": [7.05, 5.39, 6.02], "Zr96": [2.51, 9.1, 3.61], "Zr97": [10.63, 8.91, 2.32], "Zr98": [10.33, 5.08, 0.46], "Zr99": [10.6, 0.93, 4.9], "Zr100": [3.9, 0.38, 9.58], "Zr101": [9.94, 3.18, 7.4], "Zr102": [0.9, 9.53, 11.03], "Zr103": [3.56, 7.54, 0.77], "Zr104": [1.12, 0.43, 8.23], "Zr105": [6.09, 3.96, 3.24], "Zr106": [1.28, 5.77, 3.23], "Zr107": [3.61, 1.68, 3.81], "S108": [7.83, 4.8, 4.19]}}, "gap_in_hse06_ev": 5.35, "gap_in_r2scan_ev": 4.2, "levels": [{"charges": "+2/+1", "above_valence_edge_in_hse06_ev": 3.75, "below_conduction_edge_in_hse06_ev": 1.6, "above_valence_edge_in_r2scan_ev": 2.86}, {"charges": "+1/0", "above_valence_edge_in_hse06_ev": 2.58, "below_conduction_edge_in_hse06_ev": 2.77, "above_valence_edge_in_r2scan_ev": 1.93}, {"charges": "0/−1", "above_valence_edge_in_hse06_ev": 4.53, "below_conduction_edge_in_hse06_ev": 0.82, "above_valence_edge_in_r2scan_ev": 3.85, "notes_on_hse06": ["Here a carrier lies mainly on the film's atoms beyond the defect's first neighbours at charge −1, in a trap that the film has anyway or that the defect made."]}, {"charges": "+2/0", "above_valence_edge_in_hse06_ev": 3.16, "below_conduction_edge_in_hse06_ev": 2.18, "above_valence_edge_in_r2scan_ev": 2.4}], "vertical_levels": [{"from_charge": "+2", "to_charge": "+1", "above_valence_edge_in_hse06_ev": 5.05, "below_conduction_edge_in_hse06_ev": 0.3}, {"from_charge": "+1", "to_charge": "+2", "above_valence_edge_in_hse06_ev": 1.25, "below_conduction_edge_in_hse06_ev": 4.1}, {"from_charge": "+1", "to_charge": "0", "above_valence_edge_in_hse06_ev": 4.11, "below_conduction_edge_in_hse06_ev": 1.24}, {"from_charge": "0", "to_charge": "+1", "above_valence_edge_in_hse06_ev": 1.22, "below_conduction_edge_in_hse06_ev": 4.13}], "u_by_charge_in_hse06_ev": {"+1": -1.16}, "states_in_hse06": [{"charge": "+2", "unpaired_electrons": 0, "carriers": "on or beside the defect", "lowest_of_the_charges_tried_at_fermi_levels": "below 3.16 eV", "formation_energy_in_r2scan_ev": 0.71, "correction_included_in_hse06_ev": 0.44, "bonds_of_the_added_S": "O at 1.65, Zr at 2.71, Zr at 2.75 Å", "new_bonds_between_anions": ["O19–S108 at 1.65 Å"], "unpaired_electrons_tried_in_either_method": [0, 2], "starts": {"HSE06": 1, "r²SCAN": 19}, "largest_force_ev_per_angstrom": 0.025, "relaxed_positions_of_atoms_that_moved_over_0.15_angstrom": {"O2": [6.18, 6.57, 2.64], "O5": [3.62, 3.63, 3.8], "O7": [8.1, 9.1, 9.48], "O10": [8.0, 0.76, 10.52], "O11": [6.75, 4.5, 10.5], "O17": [5.73, 4.26, 1.37], "O18": [1.67, 5.27, 5.08], "O19": [6.54, 3.44, 5.76], "O27": [3.62, 4.34, 6.77], "O29": [10.38, -0.07, 9.36], "O30": [3.33, 2.17, 8.68], "O31": [1.53, 2.08, 4.19], "O34": [5.14, 5.93, 5.06], "O35": [9.91, 5.64, 4.27], "O36": [10.0, 1.89, 2.9], "O37": [8.01, 9.73, 7.2], "O38": [3.14, 6.1, 2.31], "O44": [7.27, 2.04, 1.39], "O47": [8.5, 4.97, 1.95], "O51": [6.11, 4.63, 7.95], "O57": [5.94, 1.07, 6.91], "O60": [6.68, 10.17, 1.15], "O61": [7.93, 7.66, 1.15], "O62": [10.28, 8.84, 0.09], "O63": [8.83, 10.99, 4.56], "O64": [4.8, 6.49, 11.45], "O66": [4.26, 3.82, 10.48], "O70": [5.9, 1.94, 9.27], "O71": [5.56, 10.03, 8.76], "Zr72": [6.93, 5.94, 0.5], "Zr73": [5.49, 7.95, 4.21], "Zr74": [2.06, 3.34, 5.87], "Zr78": [5.99, 2.79, 11.36], "Zr79": [9.86, 8.94, 8.07], "Zr81": [8.42, 6.76, 3.03], "Zr83": [7.49, 0.54, 2.65], "Zr87": [8.29, 9.43, 0.09], "Zr88": [8.27, 9.17, 5.25], "Zr89": [9.48, 3.71, 3.44], "Zr94": [5.01, 2.82, 7.48], "Zr95": [6.94, 5.46, 6.1], "Zr97": [10.67, 8.92, 2.18], "Zr102": [1.03, 9.53, 10.94], "Zr105": [4.83, 4.95, 2.96], "S108": [6.87, 3.56, 4.15]}}, {"charge": "+1", "unpaired_electrons": 1, "carriers": "on or beside the defect", "formation_energy_in_r2scan_ev": 3.57, "correction_included_in_hse06_ev": 0.16, "bonds_of_the_added_S": "Zr at 2.54, Zr at 2.68 Å", "atoms_with_most_spin": [{"atom": "S108", "spin": 0.56}, {"atom": "O19", "spin": 0.29, "from_the_added_atom_angstrom": 2.2, "bonds": "Zr at 2.00, Zr at 2.01 Å"}], "unpaired_electrons_tried_in_either_method": [1], "starts": {"HSE06": 1, "r²SCAN": 21}, "largest_force_ev_per_angstrom": 0.021, "relaxed_positions_of_atoms_that_moved_over_0.15_angstrom": {"O2": [6.18, 6.58, 2.63], "O5": [3.65, 3.63, 3.79], "O7": [8.11, 9.11, 9.47], "O10": [8.0, 0.75, 10.52], "O11": [6.78, 4.51, 10.52], "O17": [5.7, 4.27, 1.33], "O18": [1.69, 5.26, 5.09], "O19": [6.41, 3.43, 6.05], "O29": [10.38, -0.07, 9.37], "O30": [3.25, 2.13, 8.72], "O31": [1.54, 2.09, 4.21], "O34": [5.12, 5.94, 5.06], "O35": [9.94, 5.65, 4.26], "O36": [10.02, 1.89, 2.91], "O37": [8.01, 9.73, 7.2], "O38": [3.16, 6.11, 2.33], "O44": [7.26, 2.02, 1.35], "O51": [6.12, 4.72, 8.07], "O54": [10.7, 6.72, 1.76], "O57": [5.92, 1.01, 6.94], "O60": [6.67, 10.17, 1.16], "O61": [7.94, 7.67, 1.16], "O62": [10.27, 8.85, 0.11], "O63": [8.84, 10.98, 4.57], "O64": [4.8, 6.51, 11.46], "O66": [4.26, 3.83, 10.45], "O70": [5.9, 1.96, 9.26], "O71": [5.56, 10.02, 8.8], "Zr72": [6.95, 5.96, 0.49], "Zr73": [5.48, 7.94, 4.22], "Zr74": [2.07, 3.33, 5.9], "Zr78": [5.98, 2.8, 11.35], "Zr79": [9.87, 8.95, 8.07], "Zr81": [8.4, 6.75, 3.04], "Zr83": [7.48, 0.55, 2.66], "Zr87": [8.28, 9.44, 0.1], "Zr88": [8.25, 9.16, 5.25], "Zr89": [9.5, 3.71, 3.44], "Zr94": [5.08, 2.85, 7.44], "Zr95": [6.89, 5.37, 6.11], "Zr105": [4.86, 4.95, 2.96], "S108": [7.01, 3.69, 3.96]}}, {"charge": "0", "unpaired_electrons": 0, "lowest_of_the_charges_tried_at_fermi_levels": "above 3.16 eV and below 4.53 eV", "formation_energy_in_r2scan_ev": 5.5, "bonds_of_the_added_S": "Zr at 2.45, Zr at 2.54, Zr at 2.58, Zr at 2.83 Å", "unpaired_electrons_tried_in_either_method": [0], "starts": {"HSE06": 1, "r²SCAN": 20}, "largest_force_ev_per_angstrom": 0.015, "relaxed_positions_of_atoms_that_moved_over_0.15_angstrom": {"O2": [6.12, 6.68, 2.6], "O4": [4.26, 8.79, 2.57], "O5": [3.7, 3.64, 3.75], "O7": [8.14, 9.12, 9.46], "O9": [5.68, 8.82, 6.23], "O10": [8.0, 0.74, 10.53], "O11": [6.85, 4.49, 10.54], "O12": [4.04, 9.47, 11.39], "O17": [5.7, 4.3, 1.29], "O18": [1.72, 5.24, 5.1], "O19": [6.39, 3.35, 6.21], "O29": [10.39, -0.06, 9.38], "O30": [3.19, 2.08, 8.75], "O31": [1.55, 2.11, 4.23], "O34": [5.09, 5.95, 5.08], "O35": [10.0, 5.65, 4.22], "O36": [10.04, 1.88, 2.89], "O37": [7.99, 9.7, 7.18], "O38": [3.18, 6.13, 2.33], "O44": [7.27, 2.03, 1.38], "O47": [8.63, 5.08, 1.73], "O51": [6.12, 4.76, 8.14], "O54": [10.85, 6.71, 1.67], "O57": [5.87, 0.95, 7.0], "O60": [6.67, 10.17, 1.17], "O61": [7.95, 7.67, 1.15], "O63": [8.85, 10.97, 4.55], "O64": [4.8, 6.52, 11.45], "O66": [4.28, 3.82, 10.41], "O70": [5.91, 1.93, 9.3], "O71": [5.58, 9.98, 8.9], "Zr72": [6.98, 5.99, 0.43], "Zr73": [5.46, 7.96, 4.24], "Zr78": [6.0, 2.81, 11.36], "Zr79": [9.87, 8.95, 8.05], "Zr81": [8.29, 6.65, 3.08], "Zr83": [7.49, 0.53, 2.66], "Zr87": [8.28, 9.43, 0.09], "Zr88": [8.26, 9.13, 5.22], "Zr89": [9.55, 3.72, 3.42], "Zr94": [5.08, 2.85, 7.48], "Zr95": [6.84, 5.28, 6.13], "Zr100": [3.99, 0.4, 9.72], "Zr105": [4.92, 4.96, 2.94], "S108": [7.19, 4.16, 3.87]}}, {"charge": "−1", "unpaired_electrons": 1, "carriers": "some trapped elsewhere in the film", "lowest_of_the_charges_tried_at_fermi_levels": "above 4.53 eV", "formation_energy_in_r2scan_ev": 9.35, "correction_included_in_hse06_ev": -0.02, "bonds_of_the_added_S": "Zr at 2.48, Zr at 2.49, Zr at 2.65, Zr at 2.70 Å", "atoms_with_most_spin": [{"atom": "Zr83", "spin": 0.38, "from_the_added_atom_angstrom": 4.0, "bonds": "O at 2.03, O at 2.11, O at 2.14, O at 2.18, O at 2.18, O at 2.27 Å"}, {"atom": "Zr89", "spin": 0.32, "from_the_added_atom_angstrom": 2.5, "bonds": "O at 1.96, O at 1.97, O at 2.15, O at 2.15, S at 2.48 Å"}], "other_minima": [{"uncorrected_energy_over_this_in_hse06_ev": 0.22, "unpaired_electrons": 1}, {"uncorrected_energy_over_this_in_hse06_ev": 0.3, "unpaired_electrons": 1}], "unpaired_electrons_tried_in_either_method": [1], "starts": {"HSE06": 4, "r²SCAN": 19}, "largest_force_ev_per_angstrom": 0.036, "relaxed_positions_of_atoms_that_moved_over_0.15_angstrom": {"O2": [6.04, 6.69, 2.53], "O3": [8.88, 1.53, 8.16], "O4": [4.25, 8.8, 2.56], "O5": [3.81, 3.62, 3.82], "O7": [8.15, 9.14, 9.48], "O10": [8.01, 0.75, 10.55], "O11": [6.82, 4.55, 10.53], "O12": [3.97, 9.45, 11.37], "O17": [5.66, 4.25, 1.28], "O19": [6.32, 3.39, 6.1], "O26": [3.16, 10.34, 7.8], "O29": [10.4, -0.06, 9.43], "O30": [3.21, 2.06, 8.7], "O31": [1.62, 2.18, 4.21], "O34": [5.12, 5.94, 5.07], "O35": [10.16, 5.78, 4.28], "O36": [10.23, 1.95, 2.9], "O37": [8.02, 9.71, 7.21], "O38": [3.15, 6.11, 2.35], "O40": [8.85, 6.15, 10.76], "O44": [7.32, 2.05, 1.29], "O47": [8.51, 5.08, 1.54], "O51": [6.18, 4.75, 8.11], "O56": [9.91, 3.1, 0.41], "O57": [5.92, 0.94, 6.98], "O59": [0.67, 4.14, 2.12], "O60": [6.62, 10.17, 1.13], "O61": [7.93, 7.71, 1.11], "O62": [10.28, 8.9, 0.16], "O63": [8.87, 10.83, 4.56], "O64": [4.75, 6.51, 11.41], "O65": [9.49, 2.54, 5.53], "O70": [5.93, 1.95, 9.27], "O71": [5.58, 9.98, 8.89], "Zr72": [6.95, 6.1, 0.42], "Zr73": [5.49, 7.9, 4.18], "Zr78": [5.92, 2.86, 11.24], "Zr79": [9.91, 8.98, 8.08], "Zr83": [7.39, 0.36, 2.81], "Zr87": [8.29, 9.46, 0.11], "Zr88": [8.26, 9.05, 5.27], "Zr89": [8.74, 3.05, 2.21], "Zr94": [5.12, 2.85, 7.45], "Zr95": [6.9, 5.29, 6.1], "Zr99": [10.58, 1.09, 4.85], "Zr105": [4.93, 4.96, 2.93], "S108": [7.36, 4.27, 3.87]}}]}